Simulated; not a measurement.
{"material": "amorphous SiO₂/largely crystalline HfO₂ with an oxide layer of Gd", "family": "dipole layers between amorphous silica and largely crystalline hafnia", "design": {"dopant": "Gd", "codopant": null, "share": 50}, "added_cations_1e14_per_cm2": {"Gd": 7.26}, "method": "Learned potentials made this structure. NEP89 quenched the two films, and PET-MAD relaxed them, and then, with every mass set to 25 u, melted the middle of the stack at 5000 K, held it at 3200 K for 4.5 ps, cooled it to 1400 K in 9 ps and then to 100 K, and relaxed it. r²SCAN in VASP at 420 eV (PAW, Γ point, dipole correction) then relaxed it for up to 12 steps, towards 0.12 eV/Å. Atoms tagged 0 stayed where the potentials put them, and those tagged 2 moved as one body. A threshold shift is the vacuum step of a blank, which is the same stack with a layer of HfO₂, less this stack's. The learned potential is poor for open 4f shells, so it melted Y in place of Gd, and only the DFT relaxation tells the two apart. There Gd is trivalent, with its 4f electrons held in the core, so their levels are left out of the gap. Our DFT code has no PAW file of Eu, Gd or Yb with 4f in the core, so VASP calculated these cells. The undoped ones are our DFT code's.", "check_against_measurements": "This method missed its check: for six elements, differences between mean shifts were 0.32 V off, where 0.25 was allowed and predicting no change gives 0.44. That supports a large change's direction, and not its size. The other quantities are unchecked. Measured with Gd alone, in other stacks: about −0.35 V from a cap of unknown dose, though +0.11 V without the gate's silicon overlayer (Caraveo-Frescas et al., Applied Physics Letters, 2012).", "limits": "There is no silicon channel, gate metal or fixed charge, and the layer was put at the interface by hand. The potentials have no explicit long-range electrostatics. PET-MAD's energies favour large dipoles more than r²SCAN's do, so it probably exaggerates differences between layers. The slab's free faces can set its gap. The melt's height is fixed by an assumed volume for each oxide, which the added thickness mostly repeats.", "note": "This is one small glass. Its step scatters from glass to glass by 0.6 to 1.2 V, depending on the layer, so only the mean of many is a prediction. A state's shares are of its weight inside VASP's PAW spheres, and another division would give other shares.", "zero_of_the_shifts": "The blank only adds HfO₂ to HfO₂, which should shift nothing, yet its vacuum step lies 0.26 ± 0.05 V from that of the stack with no layer, for an unknown cause. So the zero of these shifts is unsure by about that much, and those from the blank were mostly more negative than the measured ones.", "threshold_shift_of_all_cells_V": {"mean": -0.396, "standard_error": 0.07, "cells": 127, "mean_from_the_stack_with_no_layer": -0.132}, "r2SCAN": {"vacuum_step_hafnia_less_silica_eV": -0.396, "slab_gap_eV": 3.688, "highest_filled_state_shares": {"O": 0.94, "Si": 0.0, "Hf": 0.06, "Gd": 0.0}, "lowest_empty_state_shares": {"O": 0.17, "Si": 0.01, "Hf": 0.68, "Gd": 0.14}, "threshold_shift_V": -0.833, "largest_force_left_eV_per_angstrom": 0.228, "dopants": {"Gd": {"effective_coordination_number": 5.44, "oxygen_bond_angstrom": 2.318, "share_of_its_oxygens_on_Si": 0.33, "share_of_its_oxygens_on_Hf": 0.7}}, "Si_O_Si_bridges": 43, "oxygens_on_one_Si": 10, "O_O_bonds": 0}, "structure_from_the_learned_potentials": {"cell_angstrom": [10.5, 10.5, 29.0], "elements": "O Si O O Si Si O O O O O Si O Si O Si O O Si O O O O Si Si O Si O Si O Si O O O Si Si O O Si O O O Si O Si O Si Si Si O O O Si Si O O O Si O O O O O O O Si O O O O O O O O O Hf Hf O O O O O O O O Hf O O O O O O O Hf O O O O O O Hf Hf O O O O Hf O Hf Hf O O O Hf Hf O O O O Hf O O O Hf O Hf O O O Hf Hf Hf O Hf O Hf O Hf Hf Hf Hf O O Hf Gd O O O O O O O O Gd Gd Gd O O Gd Gd O O Gd Gd", "tags": "10000011001001100010110110111100101010111001000100110000111000100000101021221112222212211222121221111221111112211112122111212222222222111122111111111111111111111111", "positions_angstrom": [[8.336, 9.434, 9.631], [5.124, 1.172, 6.208], [5.323, 3.706, 8.546], [8.865, 1.651, 5.91], [7.66, 2.62, 6.429], [10.136, 1.412, 6.881], [7.707, 4.345, 12.055], [3.325, 0.676, 10.404], [8.237, 4.099, 6.177], [4.528, 6.225, 8.552], [0.273, 8.757, 12.615], [8.641, 9.618, 8.037], [7.549, 8.554, 5.186], [2.131, 1.507, 11.167], [2.57, 2.881, 11.956], [0.167, 6.698, 8.572], [8.772, 8.165, 7.335], [3.753, 8.69, 9.012], [2.829, 9.962, 9.377], [9.89, 0.076, 7.759], [8.955, 2.407, 10.499], [4.895, 1.121, 12.905], [0.75, 8.021, 7.775], [0.264, 5.59, 11.108], [1.556, 9.364, 11.885], [2.434, 0.303, 8.071], [7.198, 8.785, 10.645], [7.77, 7.845, 11.789], [3.054, 4.411, 11.4], [3.198, 4.24, 9.826], [5.025, 7.752, 8.596], [9.002, 6.321, 5.367], [5.95, 1.839, 10.307], [10.246, 2.674, 7.909], [9.732, 3.034, 14.732], [6.013, 2.256, 8.742], [9.572, 2.86, 13.125], [3.163, 4.462, 7.148], [10.258, 2.798, 9.596], [10.093, 5.864, 12.538], [7.385, 1.687, 12.445], [3.552, 1.296, 5.827], [1.809, 5.321, 6.846], [1.6, 0.475, 12.326], [9.44, 5.14, 6.395], [1.423, 5.681, 8.399], [2.34, 0.419, 6.461], [8.377, 2.898, 11.979], [8.935, 7.883, 5.727], [7.305, 10.165, 7.313], [1.6, 9.33, 10.261], [2.788, 8.537, 12.58], [4.047, 4.688, 8.54], [1.264, 8.144, 6.226], [5.156, 1.198, 7.845], [0.493, 4.634, 6.126], [6.173, 7.94, 9.699], [6.068, 1.034, 11.739], [0.996, 1.868, 10.088], [9.471, 5.82, 7.873], [0.996, 1.225, 6.056], [10.416, 8.448, 5.323], [8.3, 6.033, 15.401], [2.024, 6.709, 5.98], [6.22, 2.295, 5.717], [6.49, 9.203, 6.265], [7.465, 2.416, 8.033], [5.609, 8.139, 7.12], [10.436, 6.872, 10.153], [2.268, 9.375, 5.939], [0.039, 4.283, 10.203], [5.518, 10.246, 5.53], [4.602, 5.028, 23.764], [2.942, 7.609, 15.228], [7.087, 10.276, 21.997], [8.562, 3.277, 23.383], [1.662, 6.631, 19.257], [2.234, 10.488, 18.127], [8.268, 9.772, 15.426], [1.837, 3.273, 21.998], [4.604, 8.525, 23.761], [7.084, 3.278, 22.001], [9.809, 3.285, 21.796], [4.605, 1.526, 23.761], [5.609, 7.583, 14.382], [5.972, 5.028, 22.291], [4.562, 10.279, 21.804], [0.855, 8.108, 17.659], [1.79, 10.089, 15.47], [1.837, 6.773, 22.0], [2.162, 1.521, 23.811], [9.857, 1.529, 23.75], [6.235, 3.83, 17.82], [0.723, 5.024, 22.283], [6.876, 10.316, 17.763], [7.416, 8.528, 23.812], [2.161, 5.021, 23.813], [8.607, 2.291, 18.729], [10.494, 7.682, 14.994], [6.108, 5.223, 20.064], [1.892, 4.261, 16.368], [0.726, 8.523, 22.281], [4.558, 6.779, 21.805], [0.603, 5.095, 20.137], [6.412, 8.405, 20.105], [8.639, 4.676, 19.534], [4.658, 5.79, 18.674], [3.477, 7.502, 18.35], [7.146, 10.177, 19.705], [0.727, 1.523, 22.28], [7.417, 1.526, 23.811], [3.654, 5.074, 16.988], [6.378, 1.541, 20.168], [0.299, 10.084, 19.344], [10.286, 3.324, 19.488], [2.162, 8.525, 23.811], [0.801, 5.625, 17.524], [7.086, 6.776, 22.002], [1.839, 10.274, 21.995], [7.026, 4.696, 16.191], [10.277, 1.571, 15.275], [8.376, 7.32, 17.787], [9.855, 5.029, 23.757], [7.059, 3.386, 19.576], [9.857, 8.525, 23.752], [8.563, 6.775, 23.385], [4.557, 3.282, 21.806], [9.81, 6.778, 21.796], [7.415, 5.026, 23.814], [3.307, 3.272, 23.39], [8.563, 10.275, 23.381], [5.974, 1.526, 22.29], [9.813, 10.277, 21.796], [3.309, 10.273, 23.387], [3.109, 5.309, 19.635], [4.392, 6.175, 15.32], [0.489, 1.483, 20.111], [2.779, 8.876, 16.98], [3.309, 6.773, 23.39], [5.975, 8.527, 22.289], [1.426, 1.177, 16.718], [4.302, 4.657, 12.33], [10.235, 0.291, 17.515], [9.954, 6.878, 16.692], [10.23, 9.807, 14.485], [1.862, 5.54, 11.616], [8.276, 3.134, 15.557], [0.992, 8.362, 20.18], [2.775, 5.053, 14.556], [2.684, 2.487, 15.661], [0.2, 4.249, 15.154], [0.965, 2.967, 17.755], [8.936, 9.375, 19.548], [4.277, 9.291, 14.04], [4.064, 3.112, 13.88], [8.196, 6.886, 19.961], [6.299, 9.96, 11.393], [4.593, 9.438, 16.196], [1.463, 6.843, 13.626], [6.747, 8.52, 16.439], [5.826, 6.398, 16.857], [5.616, 4.489, 14.841], [7.968, 6.207, 13.068], [8.371, 1.09, 16.792]]}, "structure_after_r2SCAN": {"cell_angstrom": [10.5, 10.5, 29.0], "elements": "O Si O O Si Si O O O O O Si O Si O Si O O Si O O O O Si Si O Si O Si O Si O O O Si Si O O Si O O O Si O Si O Si Si Si O O O Si Si O O O Si O O O O O O O Si O O O O O O O O O Hf Hf O O O O O O O O Hf O O O O O O O Hf O O O O O O Hf Hf O O O O Hf O Hf Hf O O O Hf Hf O O O O Hf O O O Hf O Hf O O O Hf Hf Hf O Hf O Hf O Hf Hf Hf Hf O O Hf Gd O O O O O O O O Gd Gd Gd O O Gd Gd O O Gd Gd", "tags": "10000011001001100010110110111100101010111001000100110000111000100000101021221112222212211222121221111221111112211112122111212222222222111122111111111111111111111111", "positions_angstrom": [[8.354, 9.433, 9.622], [5.124, 1.172, 6.208], [5.323, 3.706, 8.546], [8.865, 1.651, 5.91], [7.66, 2.62, 6.429], [10.136, 1.412, 6.881], [7.697, 4.218, 11.906], [3.348, 0.632, 10.415], [8.237, 4.099, 6.177], [4.528, 6.225, 8.552], [0.35, 8.614, 12.472], [8.641, 9.618, 8.037], [7.549, 8.554, 5.186], [2.148, 1.468, 11.172], [2.64, 2.822, 11.954], [0.167, 6.698, 8.572], [8.772, 8.165, 7.335], [3.753, 8.69, 9.012], [2.84, 9.96, 9.358], [9.89, 0.076, 7.759], [8.984, 2.285, 10.398], [5.02, 1.065, 12.858], [0.75, 8.021, 7.775], [0.226, 5.545, 11.096], [1.608, 9.27, 11.774], [2.434, 0.303, 8.071], [7.242, 8.734, 10.617], [7.829, 7.757, 11.701], [3.067, 4.339, 11.345], [3.152, 4.174, 9.765], [5.025, 7.752, 8.596], [9.002, 6.321, 5.367], [6.005, 1.793, 10.291], [10.246, 2.674, 7.909], [10.097, 3.143, 14.456], [6.013, 2.256, 8.742], [9.782, 2.904, 12.872], [3.163, 4.462, 7.148], [10.29, 2.77, 9.573], [10.054, 5.81, 12.512], [7.524, 1.597, 12.403], [3.552, 1.296, 5.827], [1.809, 5.321, 6.846], [1.58, 0.387, 12.269], [9.44, 5.14, 6.395], [1.423, 5.681, 8.399], [2.34, 0.419, 6.461], [8.469, 2.83, 11.872], [8.935, 7.883, 5.727], [7.305, 10.165, 7.313], [1.577, 9.319, 10.159], [2.885, 8.484, 12.417], [4.047, 4.688, 8.54], [1.264, 8.144, 6.226], [5.156, 1.198, 7.845], [0.493, 4.634, 6.126], [6.186, 7.934, 9.673], [6.186, 0.976, 11.706], [1.06, 1.89, 10.07], [9.471, 5.82, 7.873], [0.996, 1.225, 6.056], [10.416, 8.448, 5.323], [8.571, 6.039, 15.254], [2.024, 6.709, 5.98], [6.22, 2.295, 5.717], [6.49, 9.203, 6.265], [7.465, 2.416, 8.033], [5.609, 8.139, 7.12], [10.455, 6.853, 10.149], [2.268, 9.375, 5.939], [-0.024, 4.268, 10.158], [5.518, 10.246, 5.53], [4.864, 4.921, 23.353], [3.169, 7.55, 15.083], [7.348, 10.169, 21.586], [8.823, 3.17, 22.972], [1.868, 6.597, 18.991], [2.433, 10.494, 17.854], [8.432, 9.911, 15.071], [2.098, 3.166, 21.587], [4.866, 8.418, 23.35], [7.345, 3.171, 21.59], [10.071, 3.178, 21.385], [4.866, 1.42, 23.35], [5.867, 7.506, 14.21], [6.233, 4.921, 21.88], [4.824, 10.172, 21.393], [1.094, 8.119, 17.405], [2.189, 10.118, 15.189], [2.098, 6.666, 21.589], [2.424, 1.414, 23.4], [10.118, 1.422, 23.339], [6.79, 3.17, 17.272], [0.985, 4.917, 21.872], [7.073, 10.32, 17.416], [7.678, 8.421, 23.401], [2.423, 4.914, 23.402], [8.909, 2.044, 18.639], [10.73, 7.771, 14.868], [6.419, 5.063, 19.649], [2.25, 4.272, 16.212], [0.988, 8.416, 21.87], [4.82, 6.672, 21.394], [0.772, 5.024, 19.768], [6.566, 8.226, 19.65], [8.862, 4.566, 18.762], [4.884, 6.11, 18.686], [3.644, 7.64, 18.255], [7.288, 10.063, 19.326], [0.988, 1.416, 21.869], [7.679, 1.419, 23.4], [3.937, 5.182, 16.931], [6.546, 1.423, 19.786], [0.472, 10.022, 18.945], [10.53, 3.206, 19.156], [2.424, 8.418, 23.4], [1.132, 5.646, 17.243], [7.347, 6.669, 21.59], [2.101, 10.167, 21.584], [7.344, 4.682, 16.089], [10.658, 1.683, 14.973], [8.691, 7.433, 17.492], [10.117, 4.922, 23.346], [7.303, 3.189, 19.155], [10.118, 8.418, 23.341], [8.824, 6.668, 22.974], [4.818, 3.175, 21.395], [10.071, 6.671, 21.385], [7.676, 4.919, 23.403], [3.569, 3.166, 22.979], [8.825, 10.168, 22.97], [6.236, 1.419, 21.879], [10.074, 10.17, 21.385], [3.571, 10.166, 22.976], [3.343, 5.334, 19.429], [4.679, 6.182, 15.262], [0.786, 1.39, 19.734], [2.989, 8.884, 16.767], [3.57, 6.666, 22.979], [6.236, 8.42, 21.878], [1.699, 1.187, 16.427], [4.387, 4.639, 12.148], [10.463, 0.248, 17.085], [10.207, 6.828, 16.444], [10.45, 9.882, 14.275], [1.843, 5.426, 11.58], [8.673, 3.276, 15.29], [1.116, 8.303, 19.829], [3.166, 5.033, 14.464], [3.043, 2.508, 15.536], [0.625, 4.347, 14.838], [1.181, 2.957, 17.451], [9.096, 9.395, 19.175], [4.429, 9.291, 13.858], [4.399, 3.131, 13.78], [8.472, 6.719, 19.561], [6.358, 9.894, 11.392], [4.844, 9.301, 16.022], [1.615, 6.748, 13.543], [7.074, 8.511, 16.131], [6.158, 6.286, 16.825], [5.982, 4.581, 14.667], [7.848, 6.091, 13.004], [8.528, 1.216, 16.503]]}, "run_times": ["melt and quench of 2 cells with the learned potential PET-MAD, 64 runs (164 atoms): 2,354 to 4,982 s each on 4 vCPUs (AMD EPYC, Intel Xeon).", "r²SCAN relaxation in VASP, 128 runs (164 atoms): 1,077 to 14,718 s each on 16 vCPUs (AMD EPYC, Intel Xeon).", "HSE06 single point in VASP, 4 runs (164 atoms): 1,086 to 1,858 s each on 16 vCPUs (AMD EPYC)."]}